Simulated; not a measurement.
{"formula": "Sr4Mg", "space_group": "I4/mmm", "property": "Bader charges", "method": {"name": "r²SCAN, with Bader's analysis of the density", "program": "our DFT code", "known_error": "In our tests on over 100 crystals, our DFT code's and VASP's mean charges of an element differed by 0.01 e in the median, and by about 0.3 e at most, in perchlorates, where our DFT code's match a calculation with all the electrons."}, "notes": ["Sites are numbered by element in the order of the structure's list, and are given only where an element's atoms differ by 0.05 e or more.", "A Bader charge is not an oxidation state: in a salt it's usually smaller, and in an alloy it also counts how the atoms share the space.", "Our own script averages the atoms' charges, and gives any maximum of the density on a bond between two like atoms of a non-metal or metalloid to those atoms."], "caution": "Some of these results are doubtful; see the notes after them.", "values": {"mean_charges_e": null}, "structure": {"cell": {"a": 4.251, "c": 27.195}, "sites": [["Sr", "4e", 0, 0, 0.1917], ["Sr", "4e", 0, 0, 0.425], ["Mg", "2a", 0, 0, 0]], "relaxed_in": "r²SCAN", "starting_structure": "a calculated one from the Alexandria database"}, "ground_state": {"method": "r²SCAN", "program": "our DFT code", "energy_above_hull_meV_per_atom": 23, "magnetic_order": "ferromagnetic", "kind_of_order_is_decided_in_this_method": false}, "notes_on_the_results": {"notes": ["A run for this analysis departs from the ground state's: a moment differs by 0.41 μB. So one of the two isn't converged, or they are in different states. For that reason its figures, which follow, don't count as the crystal's values.", "Bader charges, in e, as each element's mean: Sr +0.43 and Mg −1.71.", "Where an element's atoms differ, their charges by site are: Sr1 −0.07 and Sr2 +0.92.", "The atoms' regions have mean volumes, in Å³, of: Sr 46.1 and Mg 61.4.", "The remaining notes are on the crystal's structure and ground state.", "The magnetic order is undecided, since no order with opposed spins was tried. DFT often gives a metal weak moments that the real one lacks, so this one's may not be real."]}, "run_times": {"this_property": ["Our DFT code, r²SCAN single point with Bader charges, 2 runs (5 atoms, 400 k-points, spin-polarised): 56 to 60 s each on 4 vCPUs (AMD EPYC)."]}}